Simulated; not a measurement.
{"formula": "BaIrPdIn2", "space_group": "P4/nmm", "property": "electric field gradients and quadrupole couplings", "method": {"name": "r²SCAN", "program": "our DFT code", "known_error": "These runs use's own PAW data, which differ from the ground state's."}, "notes": ["The gradients are for atoms at rest. Vzz is the tensor's principal value of largest size. A coupling is the size of eQVzz/h, for the isotope's tabulated quadrupole moment Q (Stone, IAEA, INDC(NDS)-0833, 2021). A site's number counts its element's sites in the structure's order.", "Spin–orbit coupling is left out, which can move the gradients at and beside Ir and In. In our tests it moved some heavy elements' by next to nothing, and Bi's in Bi₂Se₃ by over half."], "caution": "Some of these results are doubtful; see the notes after them.", "values": {"sites": {"Ba": {"Vzz_1e21_V_per_m2": 0.89, "asymmetry": 0.0, "isotope": "137Ba", "quadrupole_coupling_size_MHz": 5.05, "highest_NQR_line_MHz": 2.53}, "Ir": {"Vzz_1e21_V_per_m2": -10.0, "asymmetry": 0.0, "Vzz_axis": "along c (towards a neighbouring In)", "isotope": "191Ir", "quadrupole_coupling_size_MHz": 198, "highest_NQR_line_MHz": 98.8}, "Pd": {"Vzz_1e21_V_per_m2": 7.64, "asymmetry": 0.0, "isotope": "105Pd", "quadrupole_coupling_size_MHz": 122, "highest_NQR_line_MHz": 36.6}, "In1": {"Vzz_1e21_V_per_m2": 3.43, "asymmetry": 0.0, "isotope": "115In", "quadrupole_coupling_size_MHz": 64.1, "highest_NQR_line_MHz": 10.7}, "In2": {"Vzz_1e21_V_per_m2": -9.87, "asymmetry": 0.0, "isotope": "115In", "quadrupole_coupling_size_MHz": 184, "highest_NQR_line_MHz": 30.7}}}, "structure": {"origin_choice": 2, "cell": {"a": 4.76, "c": 10.652}, "sites": [["Ba", "2c", 0.25, 0.25, 0.2428], ["Ir", "2c", 0.25, 0.25, 0.6266], ["Pd", "2a", 0.75, 0.25, 0], ["In", "2b", 0.75, 0.25, 0.5], ["In", "2c", 0.25, 0.25, 0.8784]], "relaxed_in": "r²SCAN", "starting_structure": "a calculated one from the Open Quantum Materials Database"}, "ground_state": {"method": "r²SCAN", "program": "our DFT code", "energy_above_hull_meV_per_atom": 40, "magnetic_order": "none"}, "notes_on_the_results": {"notes": ["By Löwdin's projections in our DFT code, Ir's d orbitals hold 8.30 electrons, and dxy + dx²−y² − (dxz + dyz)/2 − dz² is +0.01, with z along the axis of Vzz. These counts move charge from anions to cations, so they compare only between sites with like neighbours, and to about 0.03 electron. A positive imbalance makes Vzz more positive, but uneven p orbitals, which aren't counted, often outweigh it.", "The gradient at Pd is what is left of large parts that cancel. In our repeats of gradients over 0.3 × 10²¹ V/m² that passed our other checks, our DFT code's and VASP's sizes differed by over a quarter at 3 of 36 sites of Pd.", "The gradient at Ir is less sure than the known error says.", "At Ba, Pd, In1 and In2, a coarser mesh of k-points may change the gradient by up to a quarter, or by 0.04 × 10²¹ V/m² where it is small."]}, "run_times": {"this_property": ["Our DFT code, r²SCAN single point with electric field gradients (10 atoms, 1,620 k-points): 3.3 min on 4 vCPUs (Intel Xeon).", "Our DFT code, r²SCAN single point with electric field gradients on a coarser k-mesh as a check (10 atoms, 768 k-points): 26 s on 4 vCPUs (Intel Xeon).", "Our DFT code, r²SCAN single point (10 atoms, 384 k-points): 27 s on 4 vCPUs (AMD EPYC).", "Together these used 17 vCPU-minutes."]}}